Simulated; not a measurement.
{"material": "amorphous Si₀.₈La₀.₂O₁.₃₈N₀.₃₅ on GaN", "family": "amorphous insulators on GaN and silicon carbide", "design": {"channel": "GaN", "host": "Si", "guest": "La", "share": 0.2, "nitrogen": 0.2}, "what": "one periodic stack of amorphous Si₀.₈La₀.₂O₁.₃₈N₀.₃₅ and GaN(0001), with two interfaces", "formula": "Ga120La9H18N137O69Si36", "method": "Quenched from the melt with the learned potential PET-MAD, and partly relaxed in r²SCAN with the channel's inner planes held. The barriers use this stack's line-up, HSE06 edges for the channel, and dielectric-dependent PBE0 edges for the vibrating glass. The channel is two mirrored halves, whose backs are capped with hydrogen and face each other across a gap.", "check_against_measurements": {"summary": "Barriers for holes were compared with 18 photoemission values from three groups, mostly of simple oxides on GaN. A change of insulator within one group's values was 0.63 eV off, against 1.03 eV for predicting no change, but among the metal oxides alone it was hardly better than predicting no change. Barriers for electrons failed the same check (1.6 eV off, no better than no change), and oxynitrides, the interface's own dipole and the other properties are unchecked.", "properties": {"barrier for holes": {"bar": "missed, with an error in a change of 0.63 eV, where 0.5 was allowed and predicting no change gives 1.03", "least_change_taken_as_resolved": "0.65 eV"}}, "failed": {"barrier for electrons": "an error in a change of 1.63 eV, against a bar of 0.50 and 1.60 for predicting no change"}}, "known_limit": "Against 12 measured cases on GaN and SiC, ten of this method's conduction edges were within about 0.8 eV, as often high as low. MgO's was about 3 eV too low, and that of an oxide of Al and Ti 1.5 eV too high. So a change in the barrier for electrons between insulators was no better than predicting none.", "caveats": ["By our own rule, a cell is partly crystallised if its cations' strongest Bragg peak is over half a perfect crystal's. Glassy ones have 0.15 to 0.4 of it, and some lie between.", "The hybrid's gaps of these glasses can miss those of real films by about 2 eV either way. Silica's is 9.9 eV against a measured 8.9 (Afanas'ev and Stesmans, 2000), and MgO's barriers on GaN are 2.3 eV for holes and 0.1 for electrons, against a measured 1.2 and 2.8 (Supardan and colleagues, 2019)."], "against_photoemission": "This very pair wasn't compared. In the check's SiO₂ on GaN, the barrier for holes is within 0.1 eV of the median of 2 series of measurements (whose values span 1.2 eV). Nitrogen moves the valence edge, and this design may miss by another amount.", "quench_ps": 13.8, "partly_crystallised": false, "strongest_bragg_peak_of_the_cations": 0.163, "barriers_ev": {"electrons": 3.535, "holes": -0.153}, "r2scan_gap_at_one_k_point_ev": 0.988, "largest_force_left_ev_angstrom": 0.135, "structure_from_learned_potential": {"lattice_angstrom": [[9.567, 5.524, 0.0], [-9.567, 5.524, 0.0], [0.0, 0.0, 46.774]], "sites_fractional": [["Ga", 0.0056, 0.4989, 0.6], ["Ga", 0.1681, 0.8333, 0.5966], ["Ga", 0.0093, 0.0033, 0.5995], ["Ga", 0.1653, 0.3307, 0.5983], ["Ga", 0.3349, 0.6653, 0.599], ["Ga", 0.3415, 0.1779, 0.6005], ["Ga", 0.5041, 0.5045, 0.5993], ["Ga", 0.6641, 0.8309, 0.5976], ["Ga", 0.4911, 0.992, 0.6012], ["Ga", 0.6671, 0.3326, 0.5929], ["Ga", 0.8367, 0.6695, 0.5982], ["Ga", 0.8288, 0.1634, 0.6033], ["N", 0.1702, 0.667, 0.5855], ["N", 0.334, 0.007, 0.5865], ["N", 0.173, 0.1699, 0.5855], ["N", 0.3359, 0.4996, 0.5858], ["N", 0.4972, 0.8332, 0.5848], ["N", 0.5062, 0.3419, 0.5844], ["N", 0.6694, 0.6659, 0.5851], ["N", 0.8367, 0.0005, 0.5884], ["N", 0.6611, 0.161, 0.5876], ["N", 0.8376, 0.4994, 0.5867], ["N", 0.0022, 0.835, 0.5848], ["N", 0.9935, 0.3263, 0.5863], ["Ga", 0.1675, 0.6664, 0.5438], ["Ga", 0.3343, 0.0019, 0.5445], ["Ga", 0.1679, 0.1672, 0.544], ["Ga", 0.3338, 0.5001, 0.544], ["Ga", 0.4989, 0.8331, 0.5437], ["Ga", 0.4992, 0.3344, 0.5429], ["Ga", 0.6666, 0.6661, 0.5437], ["Ga", 0.8345, 0.0008, 0.5451], ["Ga", 0.6661, 0.1636, 0.5443], ["Ga", 0.8356, 0.5014, 0.5437], ["Ga", 0.0004, 0.8343, 0.5435], ["Ga", 0.9985, 0.3317, 0.5446], ["N", 0.0, 0.5, 0.5306], ["N", 0.1667, 0.8333, 0.5306], ["N", 0.0, 0.0, 0.5306], ["N", 0.1667, 0.3333, 0.5306], ["N", 0.3333, 0.6667, 0.5306], ["N", 0.3333, 0.1667, 0.5306], ["N", 0.5, 0.5, 0.5306], ["N", 0.6667, 0.8333, 0.5306], ["N", 0.5, 0.0, 0.5306], ["N", 0.6667, 0.3333, 0.5306], ["N", 0.8333, 0.6667, 0.5306], ["N", 0.8333, 0.1667, 0.5306], ["Ga", 0.0, 0.5, 0.4888], ["Ga", 0.1667, 0.8333, 0.4888], ["Ga", 0.0, 0.0, 0.4888], ["Ga", 0.1667, 0.3333, 0.4888], ["Ga", 0.3333, 0.6667, 0.4888], ["Ga", 0.3333, 0.1667, 0.4888], ["Ga", 0.5, 0.5, 0.4888], ["Ga", 0.6667, 0.8333, 0.4888], ["Ga", 0.5, 0.0, 0.4888], ["Ga", 0.6667, 0.3333, 0.4888], ["Ga", 0.8333, 0.6667, 0.4888], ["Ga", 0.8333, 0.1667, 0.4888], ["N", 0.1667, 0.6667, 0.4751], ["N", 0.3333, 1.0, 0.4751], ["N", 0.1667, 0.1667, 0.4751], ["N", 0.3333, 0.5, 0.4751], ["N", 0.5, 0.8333, 0.4751], ["N", 0.5, 0.3333, 0.4751], ["N", 0.6667, 0.6667, 0.4751], ["N", 0.8333, 1.0, 0.4751], ["N", 0.6667, 0.1667, 0.4751], ["N", 0.8333, 0.5, 0.4751], ["N", 0.0, 0.8333, 0.4751], ["N", 1.0, 0.3333, 0.4751], ["Ga", 0.1667, 0.6667, 0.4333], ["Ga", 0.3333, 1.0, 0.4333], ["Ga", 0.1667, 0.1667, 0.4333], ["Ga", 0.3333, 0.5, 0.4333], ["Ga", 0.5, 0.8333, 0.4333], ["Ga", 0.5, 0.3333, 0.4333], ["Ga", 0.6667, 0.6667, 0.4333], ["Ga", 0.8333, 1.0, 0.4333], ["Ga", 0.6667, 0.1667, 0.4333], ["Ga", 0.8333, 0.5, 0.4333], ["Ga", 0.0, 0.8333, 0.4333], ["Ga", 1.0, 0.3333, 0.4333], ["N", 0.0, 0.5, 0.4196], ["N", 0.1667, 0.8333, 0.4196], ["N", 0.0, 0.0, 0.4196], ["N", 0.1667, 0.3333, 0.4196], ["N", 0.3333, 0.6667, 0.4196], ["N", 0.3333, 0.1667, 0.4196], ["N", 0.5, 0.5, 0.4196], ["N", 0.6667, 0.8333, 0.4196], ["N", 0.5, 0.0, 0.4196], ["N", 0.6667, 0.3333, 0.4196], ["N", 0.8333, 0.6667, 0.4196], ["N", 0.8333, 0.1667, 0.4196], ["Ga", 0.0, 0.5, 0.3777], ["Ga", 0.1667, 0.8333, 0.3777], ["Ga", 0.0, 0.0, 0.3777], ["Ga", 0.1667, 0.3333, 0.3777], ["Ga", 0.3333, 0.6667, 0.3777], ["Ga", 0.3333, 0.1667, 0.3777], ["Ga", 0.5, 0.5, 0.3777], ["Ga", 0.6667, 0.8333, 0.3777], ["Ga", 0.5, 0.0, 0.3777], ["Ga", 0.6667, 0.3333, 0.3777], ["Ga", 0.8333, 0.6667, 0.3777], ["Ga", 0.8333, 0.1667, 0.3777], ["N", 0.1667, 0.6667, 0.3641], ["N", 0.3333, 1.0, 0.3641], ["N", 0.1667, 0.1667, 0.3641], ["N", 0.3333, 0.5, 0.3641], ["N", 0.5, 0.8333, 0.3641], ["N", 0.5, 0.3333, 0.3641], ["N", 0.6667, 0.6667, 0.3641], ["N", 0.8333, 1.0, 0.3641], ["N", 0.6667, 0.1667, 0.3641], ["N", 0.8333, 0.5, 0.3641], ["N", 0.0, 0.8333, 0.3641], ["N", 1.0, 0.3333, 0.3641], ["H", 0.3333, 1.0, 0.3423], ["H", 0.1667, 0.1667, 0.3423], ["H", 0.3333, 0.5, 0.3423], ["H", 0.5, 0.8333, 0.3423], ["H", 0.6667, 0.6667, 0.3423], ["H", 0.6667, 0.1667, 0.3423], ["H", 0.8333, 0.5, 0.3423], ["H", 0.0, 0.8333, 0.3423], ["H", 1.0, 0.3333, 0.3423], ["Ga", 0.0035, 0.512, 0.9975], ["Ga", 0.1702, 0.8391, 0.9983], ["Ga", 0.0024, 0.9979, 0.0025], ["Ga", 0.1646, 0.3333, 0.0024], ["Ga", 0.3315, 0.6546, 0.9968], ["Ga", 0.3378, 0.1689, 0.0032], ["Ga", 0.4943, 0.4943, 0.0013], ["Ga", 0.664, 0.8312, 0.0055], ["Ga", 0.5101, 0.9981, 0.0005], ["Ga", 0.6616, 0.3279, 0.9988], ["Ga", 0.83, 0.6708, 0.9991], ["Ga", 0.8366, 0.168, 0.0006], ["N", 0.1727, 0.672, 0.0115], ["N", 0.341, 0.9999, 0.013], ["N", 0.168, 0.1648, 0.0153], ["N", 0.331, 0.4974, 0.0156], ["N", 0.4935, 0.8236, 0.0138], ["N", 0.5032, 0.3327, 0.0149], ["N", 0.6617, 0.663, 0.0144], ["N", 0.8336, 0.9976, 0.0139], ["N", 0.6714, 0.1688, 0.014], ["N", 0.8295, 0.5006, 0.0108], ["N", 0.0001, 0.8309, 0.0142], ["N", 0.9985, 0.3416, 0.0137], ["Ga", 0.168, 0.6672, 0.0543], ["Ga", 0.334, 0.999, 0.0554], ["Ga", 0.1673, 0.1671, 0.0566], ["Ga", 0.3332, 0.5005, 0.0562], ["Ga", 0.497, 0.831, 0.0559], ["Ga", 0.5011, 0.3335, 0.0562], ["Ga", 0.6661, 0.6649, 0.0563], ["Ga", 0.8341, 0.0007, 0.0564], ["Ga", 0.6675, 0.1675, 0.0556], ["Ga", 0.833, 0.4997, 0.0544], ["Ga", 0.0002, 0.8324, 0.0557], ["Ga", 1.0, 0.3356, 0.0554], ["N", 0.0, 0.5, 0.0692], ["N", 0.1667, 0.8333, 0.0692], ["N", 0.0, 0.0, 0.0692], ["N", 0.1667, 0.3333, 0.0692], ["N", 0.3333, 0.6667, 0.0692], ["N", 0.3333, 0.1667, 0.0692], ["N", 0.5, 0.5, 0.0692], ["N", 0.6667, 0.8333, 0.0692], ["N", 0.5, 0.0, 0.0692], ["N", 0.6667, 0.3333, 0.0692], ["N", 0.8333, 0.6667, 0.0692], ["N", 0.8333, 0.1667, 0.0692], ["Ga", 0.0, 0.5, 0.1111], ["Ga", 0.1667, 0.8333, 0.1111], ["Ga", 0.0, 0.0, 0.1111], ["Ga", 0.1667, 0.3333, 0.1111], ["Ga", 0.3333, 0.6667, 0.1111], ["Ga", 0.3333, 0.1667, 0.1111], ["Ga", 0.5, 0.5, 0.1111], ["Ga", 0.6667, 0.8333, 0.1111], ["Ga", 0.5, 0.0, 0.1111], ["Ga", 0.6667, 0.3333, 0.1111], ["Ga", 0.8333, 0.6667, 0.1111], ["Ga", 0.8333, 0.1667, 0.1111], ["N", 0.1667, 0.6667, 0.1247], ["N", 0.3333, 1.0, 0.1247], ["N", 0.1667, 0.1667, 0.1247], ["N", 0.3333, 0.5, 0.1247], ["N", 0.5, 0.8333, 0.1247], ["N", 0.5, 0.3333, 0.1247], ["N", 0.6667, 0.6667, 0.1247], ["N", 0.8333, 1.0, 0.1247], ["N", 0.6667, 0.1667, 0.1247], ["N", 0.8333, 0.5, 0.1247], ["N", 0.0, 0.8333, 0.1247], ["N", 1.0, 0.3333, 0.1247], ["Ga", 0.1667, 0.6667, 0.1666], ["Ga", 0.3333, 1.0, 0.1666], ["Ga", 0.1667, 0.1667, 0.1666], ["Ga", 0.3333, 0.5, 0.1666], ["Ga", 0.5, 0.8333, 0.1666], ["Ga", 0.5, 0.3333, 0.1666], ["Ga", 0.6667, 0.6667, 0.1666], ["Ga", 0.8333, 1.0, 0.1666], ["Ga", 0.6667, 0.1667, 0.1666], ["Ga", 0.8333, 0.5, 0.1666], ["Ga", 0.0, 0.8333, 0.1666], ["Ga", 1.0, 0.3333, 0.1666], ["N", 0.0, 0.5, 0.1803], ["N", 0.1667, 0.8333, 0.1803], ["N", 0.0, 0.0, 0.1803], ["N", 0.1667, 0.3333, 0.1803], ["N", 0.3333, 0.6667, 0.1803], ["N", 0.3333, 0.1667, 0.1803], ["N", 0.5, 0.5, 0.1803], ["N", 0.6667, 0.8333, 0.1803], ["N", 0.5, 0.0, 0.1803], ["N", 0.6667, 0.3333, 0.1803], ["N", 0.8333, 0.6667, 0.1803], ["N", 0.8333, 0.1667, 0.1803], ["Ga", 0.0, 0.5, 0.2221], ["Ga", 0.1667, 0.8333, 0.2221], ["Ga", 0.0, 0.0, 0.2221], ["Ga", 0.1667, 0.3333, 0.2221], ["Ga", 0.3333, 0.6667, 0.2221], ["Ga", 0.3333, 0.1667, 0.2221], ["Ga", 0.5, 0.5, 0.2221], ["Ga", 0.6667, 0.8333, 0.2221], ["Ga", 0.5, 0.0, 0.2221], ["Ga", 0.6667, 0.3333, 0.2221], ["Ga", 0.8333, 0.6667, 0.2221], ["Ga", 0.8333, 0.1667, 0.2221], ["N", 0.1667, 0.6667, 0.2358], ["N", 0.3333, 1.0, 0.2358], ["N", 0.1667, 0.1667, 0.2358], ["N", 0.3333, 0.5, 0.2358], ["N", 0.5, 0.8333, 0.2358], ["N", 0.5, 0.3333, 0.2358], ["N", 0.6667, 0.6667, 0.2358], ["N", 0.8333, 1.0, 0.2358], ["N", 0.6667, 0.1667, 0.2358], ["N", 0.8333, 0.5, 0.2358], ["N", 0.0, 0.8333, 0.2358], ["N", 1.0, 0.3333, 0.2358], ["H", 0.3333, 1.0, 0.2576], ["H", 0.1667, 0.1667, 0.2576], ["H", 0.3333, 0.5, 0.2576], ["H", 0.5, 0.8333, 0.2576], ["H", 0.6667, 0.6667, 0.2576], ["H", 0.6667, 0.1667, 0.2576], ["H", 0.8333, 0.5, 0.2576], ["H", 0.0, 0.8333, 0.2576], ["H", 1.0, 0.3333, 0.2576], ["O", 0.2467, 0.407, 0.7694], ["Si", 0.3091, 0.8799, 0.6604], ["Si", 0.7458, 0.1386, 0.6745], ["O", 0.0497, 0.5046, 0.6373], ["Si", 0.7565, 0.4147, 0.6938], ["Si", 0.0277, 0.1807, 0.9494], ["O", 0.5814, 0.0807, 0.6845], ["N", 0.9703, 0.2404, 0.7293], ["O", 0.8475, 0.2152, 0.8648], ["La", 0.0209, 0.0509, 0.8783], ["Si", 0.3085, 0.2675, 0.9028], ["O", 0.4853, 0.1667, 0.727], ["O", 0.0095, 0.5679, 0.9583], ["O", 0.1613, 0.3336, 0.6371], ["O", 0.3361, 0.1472, 0.9618], ["O", 0.9253, 0.6141, 0.7697], ["O", 0.2429, 0.9461, 0.7666], ["O", 0.5984, 0.7788, 0.6333], ["O", 0.806, 0.7281, 0.9636], ["Si", 0.6463, 0.5638, 0.8352], ["Si", 0.0836, 0.7164, 0.9382], ["O", 0.7713, 0.8058, 0.9117], ["Si", 0.1834, 0.6198, 0.816], ["Si", 0.4741, 0.3608, 0.6611], ["O", 0.95, 0.7091, 0.9201], ["O", 0.4318, 0.925, 0.6375], ["N", 0.1295, 0.418, 0.6865], ["O", 0.7023, 0.112, 0.9128], ["Si", 0.8075, 0.8263, 0.7486], ["O", 0.0684, 0.4524, 0.8204], ["Si", 0.622, 0.1732, 0.8011], ["O", 0.8628, 0.3608, 0.776], ["O", 0.4484, 0.0651, 0.8063], ["N", 0.6048, 0.458, 0.8633], ["Si", 0.6303, 0.4282, 0.8971], ["N", 0.4873, 0.4081, 0.7541], ["Si", 0.312, 0.5853, 0.7645], ["O", 0.0441, 0.0417, 0.9618], ["O", 0.5993, 0.9882, 0.9673], ["O", 0.6757, 0.5466, 0.9214], ["Si", 0.121, 0.9314, 0.6553], ["O", 0.4156, 0.245, 0.6361], ["O", 0.0743, 0.0234, 0.6374], ["Si", 0.3823, 0.7482, 0.7061], ["La", 0.882, 0.4405, 0.85], ["O", 0.6761, 0.7223, 0.8341], ["O", 0.0137, 0.8571, 0.8596], ["Si", 0.6424, 0.8157, 0.8967], ["O", 0.557, 0.0297, 0.863], ["O", 0.6759, 0.7805, 0.7272], ["N", 0.7271, 0.4161, 0.7303], ["O", 0.2165, 0.1978, 0.7371], ["O", 0.5222, 0.7044, 0.877], ["O", 0.6864, 0.1065, 0.7375], ["O", 0.4548, 0.4503, 0.9639], ["Si", 0.5707, 0.313, 0.7461], ["Si", 0.0762, 0.8386, 0.8306], ["O", 0.1993, 0.7221, 0.9176], ["Si", 0.2998, 0.0465, 0.7929], ["O", 0.315, 0.6732, 0.8385], ["O", 0.8571, 0.6819, 0.6361], ["O", 0.5517, 0.8518, 0.9197], ["O", 0.5369, 0.484, 0.8085], ["La", 0.9794, 0.2623, 0.7846], ["Si", 0.5603, 0.5561, 0.7768], ["O", 0.1609, 0.8262, 0.6369], ["N", 0.8313, 0.3102, 0.6876], ["O", 0.4479, 0.8962, 0.7254], ["La", 0.2808, 0.6064, 0.8912], ["Si", 0.3226, 0.4531, 0.9489], ["N", 0.1939, 0.0932, 0.9146], ["O", 0.6195, 0.2818, 0.9599], ["O", 0.6623, 0.274, 0.8288], ["Si", 0.9925, 0.3813, 0.7082], ["O", 0.7762, 0.1319, 0.6411], ["Si", 0.681, 0.8293, 0.6946], ["N", 0.5062, 0.7359, 0.6852], ["La", 0.9084, 0.3535, 0.9223], ["La", 0.4534, 0.1853, 0.8539], ["O", 0.7382, 0.9538, 0.8758], ["Si", 0.1785, 0.0237, 0.9467], ["Si", 0.4852, 0.6585, 0.6528], ["O", 0.2686, 0.2329, 0.8687], ["O", 0.8403, 0.9911, 0.7548], ["Si", 0.5455, 0.0624, 0.719], ["N", 0.7318, 0.6913, 0.7736], ["O", 0.3711, 0.346, 0.6856], ["O", 0.9951, 0.1783, 0.9159], ["O", 0.7467, 0.3788, 0.8957], ["N", 0.475, 0.2809, 0.9094], ["O", 0.8857, 0.1681, 0.9631], ["N", 0.2649, 0.7621, 0.6859], ["Si", 0.8032, 0.6966, 0.9301], ["O", 0.0983, 0.7017, 0.8291], ["O", 0.473, 0.6401, 0.7762], ["Si", 0.8777, 0.4686, 0.7511], ["O", 0.3353, 0.6049, 0.9585], ["O", 0.3266, 0.6269, 0.7306], ["O", 0.7447, 0.749, 0.6766], ["O", 0.8588, 0.5796, 0.6863], ["O", 0.4584, 0.0446, 0.931], ["O", 0.9459, 0.8359, 0.7366], ["Si", 0.7086, 0.0888, 0.8773], ["Si", 0.5758, 0.9969, 0.9337], ["N", 0.7787, 0.0141, 0.6944], ["N", 0.0086, 0.5159, 0.728], ["Si", 0.1547, 0.4638, 0.6526], ["O", 0.0087, 0.8418, 0.6796], ["N", 0.3128, 0.4162, 0.9135], ["O", 0.5056, 0.5163, 0.643], ["N", 0.2314, 0.6542, 0.7818], ["O", 0.7944, 0.5778, 0.8201], ["O", 0.0401, 0.4723, 0.8866], ["O", 0.9803, 0.8266, 0.8027], ["O", 0.2732, 0.0062, 0.6712], ["O", 0.3223, 0.6058, 0.6407], ["La", 0.5522, 0.8298, 0.829], ["O", 0.3022, 0.1972, 0.789], ["Si", 0.3105, 0.299, 0.7616], ["Si", 0.4811, 0.1983, 0.9403], ["Si", 0.8205, 0.0867, 0.7294], ["O", 0.7009, 0.0842, 0.8007], ["O", 0.2183, 0.9896, 0.8242], ["Si", 0.8574, 0.677, 0.7918], ["Si", 0.8598, 0.7057, 0.6695], ["La", 0.1429, 0.208, 0.6936], ["O", 0.6211, 0.3764, 0.6728], ["La", 0.121, 0.7772, 0.7339], ["N", 0.1637, 0.3265, 0.9625], ["N", 0.1497, 0.8665, 0.9587], ["O", 0.602, 0.2604, 0.7755]]}, "structure_after_r2scan": {"lattice_angstrom": [[9.567, 5.524, 0.0], [-9.567, 5.524, 0.0], [0.0, 0.0, 46.774]], "sites_fractional": [["Ga", 0.0056, 0.4973, 0.6008], ["Ga", 0.1682, 0.8305, 0.597], ["Ga", 0.009, 0.0023, 0.5999], ["Ga", 0.1631, 0.3291, 0.5987], ["Ga", 0.3467, 0.671, 0.6015], ["Ga", 0.3392, 0.175, 0.6002], ["Ga", 0.5035, 0.5051, 0.6005], ["Ga", 0.6598, 0.8278, 0.5979], ["Ga", 0.49, 0.992, 0.6014], ["Ga", 0.6674, 0.3338, 0.5939], ["Ga", 0.8373, 0.6669, 0.598], ["Ga", 0.8276, 0.1627, 0.6039], ["N", 0.174, 0.6652, 0.5866], ["N", 0.3323, 0.0049, 0.5863], ["N", 0.1717, 0.1685, 0.5853], ["N", 0.3348, 0.4989, 0.5865], ["N", 0.5008, 0.8396, 0.5836], ["N", 0.5055, 0.3421, 0.5849], ["N", 0.6704, 0.6653, 0.5853], ["N", 0.8346, 0.9978, 0.5891], ["N", 0.6605, 0.1618, 0.5877], ["N", 0.8388, 0.498, 0.5859], ["N", 0.0024, 0.8338, 0.585], ["N", 0.9915, 0.3243, 0.586], ["Ga", 0.1685, 0.6659, 0.5448], ["Ga", 0.334, 0.0014, 0.5446], ["Ga", 0.1677, 0.1672, 0.5442], ["Ga", 0.3336, 0.5003, 0.5448], ["Ga", 0.4989, 0.8338, 0.5435], ["Ga", 0.4994, 0.3349, 0.5435], ["Ga", 0.6665, 0.6659, 0.544], ["Ga", 0.8339, 0.0003, 0.5456], ["Ga", 0.6658, 0.1637, 0.5447], ["Ga", 0.8357, 0.5007, 0.5439], ["Ga", 0.0005, 0.8341, 0.5438], ["Ga", 0.9981, 0.3316, 0.5448], ["N", 0.0, 0.5, 0.5306], ["N", 0.1667, 0.8333, 0.5306], ["N", 0.0, 0.0, 0.5306], ["N", 0.1667, 0.3333, 0.5306], ["N", 0.3333, 0.6667, 0.5306], ["N", 0.3333, 0.1667, 0.5306], ["N", 0.5, 0.5, 0.5306], ["N", 0.6667, 0.8333, 0.5306], ["N", 0.5, 0.0, 0.5306], ["N", 0.6667, 0.3333, 0.5306], ["N", 0.8333, 0.6667, 0.5306], ["N", 0.8333, 0.1667, 0.5306], ["Ga", 0.0, 0.5, 0.4888], ["Ga", 0.1667, 0.8333, 0.4888], ["Ga", 0.0, 0.0, 0.4888], ["Ga", 0.1667, 0.3333, 0.4888], ["Ga", 0.3333, 0.6667, 0.4888], ["Ga", 0.3333, 0.1667, 0.4888], ["Ga", 0.5, 0.5, 0.4888], ["Ga", 0.6667, 0.8333, 0.4888], ["Ga", 0.5, 0.0, 0.4888], ["Ga", 0.6667, 0.3333, 0.4888], ["Ga", 0.8333, 0.6667, 0.4888], ["Ga", 0.8333, 0.1667, 0.4888], ["N", 0.1667, 0.6667, 0.4751], ["N", 0.3333, 1.0, 0.4751], ["N", 0.1667, 0.1667, 0.4751], ["N", 0.3333, 0.5, 0.4751], ["N", 0.5, 0.8333, 0.4751], ["N", 0.5, 0.3333, 0.4751], ["N", 0.6667, 0.6667, 0.4751], ["N", 0.8333, 1.0, 0.4751], ["N", 0.6667, 0.1667, 0.4751], ["N", 0.8333, 0.5, 0.4751], ["N", 0.0, 0.8333, 0.4751], ["N", 1.0, 0.3333, 0.4751], ["Ga", 0.1667, 0.6667, 0.4333], ["Ga", 0.3333, 1.0, 0.4333], ["Ga", 0.1667, 0.1667, 0.4333], ["Ga", 0.3333, 0.5, 0.4333], ["Ga", 0.5, 0.8333, 0.4333], ["Ga", 0.5, 0.3333, 0.4333], ["Ga", 0.6667, 0.6667, 0.4333], ["Ga", 0.8333, 1.0, 0.4333], ["Ga", 0.6667, 0.1667, 0.4333], ["Ga", 0.8333, 0.5, 0.4333], ["Ga", 0.0, 0.8333, 0.4333], ["Ga", 1.0, 0.3333, 0.4333], ["N", 0.0, 0.5, 0.4196], ["N", 0.1667, 0.8333, 0.4196], ["N", 0.0, 0.0, 0.4196], ["N", 0.1667, 0.3333, 0.4196], ["N", 0.3333, 0.6667, 0.4196], ["N", 0.3333, 0.1667, 0.4196], ["N", 0.5, 0.5, 0.4196], ["N", 0.6667, 0.8333, 0.4196], ["N", 0.5, 0.0, 0.4196], ["N", 0.6667, 0.3333, 0.4196], ["N", 0.8333, 0.6667, 0.4196], ["N", 0.8333, 0.1667, 0.4196], ["Ga", 0.0, 0.5, 0.3777], ["Ga", 0.1667, 0.8333, 0.3777], ["Ga", 0.0, 0.0, 0.3777], ["Ga", 0.1667, 0.3333, 0.3777], ["Ga", 0.3333, 0.6667, 0.3777], ["Ga", 0.3333, 0.1667, 0.3777], ["Ga", 0.5, 0.5, 0.3777], ["Ga", 0.6667, 0.8333, 0.3777], ["Ga", 0.5, 0.0, 0.3777], ["Ga", 0.6667, 0.3333, 0.3777], ["Ga", 0.8333, 0.6667, 0.3777], ["Ga", 0.8333, 0.1667, 0.3777], ["N", 0.1667, 0.6667, 0.3641], ["N", 0.3333, 1.0, 0.3641], ["N", 0.1667, 0.1667, 0.3641], ["N", 0.3333, 0.5, 0.3641], ["N", 0.5, 0.8333, 0.3641], ["N", 0.5, 0.3333, 0.3641], ["N", 0.6667, 0.6667, 0.3641], ["N", 0.8333, 1.0, 0.3641], ["N", 0.6667, 0.1667, 0.3641], ["N", 0.8333, 0.5, 0.3641], ["N", 0.0, 0.8333, 0.3641], ["N", 1.0, 0.3333, 0.3641], ["H", 0.3333, 1.0, 0.3423], ["H", 0.1667, 0.1667, 0.3423], ["H", 0.3333, 0.5, 0.3423], ["H", 0.5, 0.8333, 0.3423], ["H", 0.6667, 0.6667, 0.3423], ["H", 0.6667, 0.1667, 0.3423], ["H", 0.8333, 0.5, 0.3423], ["H", 0.0, 0.8333, 0.3423], ["H", 1.0, 0.3333, 0.3423], ["Ga", 0.0019, 0.5136, 0.9972], ["Ga", 0.1691, 0.8403, 0.9984], ["Ga", 0.0005, 0.9987, 0.0022], ["Ga", 0.163, 0.3345, 0.002], ["Ga", 0.3307, 0.656, 0.9969], ["Ga", 0.3364, 0.1704, 0.0029], ["Ga", 0.4923, 0.4951, 0.0009], ["Ga", 0.6636, 0.8322, 0.004], ["Ga", 0.5087, 0.9993, 0.0007], ["Ga", 0.66, 0.3292, 0.9988], ["Ga", 0.8281, 0.6723, 0.9988], ["Ga", 0.835, 0.1693, 0.0004], ["N", 0.1715, 0.6732, 0.0117], ["N", 0.34, 0.0017, 0.0133], ["N", 0.1668, 0.1655, 0.0153], ["N", 0.3294, 0.498, 0.0157], ["N", 0.4935, 0.8249, 0.0138], ["N", 0.5014, 0.3339, 0.015], ["N", 0.6596, 0.6637, 0.0144], ["N", 0.8324, 0.9985, 0.0139], ["N", 0.6704, 0.1702, 0.0142], ["N", 0.8281, 0.5022, 0.011], ["N", 0.9984, 0.8321, 0.0142], ["N", 0.9972, 0.3432, 0.0138], ["Ga", 0.1678, 0.6673, 0.0541], ["Ga", 0.334, 0.9993, 0.0552], ["Ga", 0.1672, 0.1673, 0.0563], ["Ga", 0.333, 0.5005, 0.056], ["Ga", 0.4973, 0.831, 0.0556], ["Ga", 0.5009, 0.3338, 0.056], ["Ga", 0.6657, 0.6653, 0.0559], ["Ga", 0.8337, 0.0005, 0.0561], ["Ga", 0.6675, 0.1679, 0.0555], ["Ga", 0.8328, 0.5, 0.0541], ["Ga", 0.9999, 0.8326, 0.0555], ["Ga", 0.9998, 0.3359, 0.0551], ["N", 0.0, 0.5, 0.0692], ["N", 0.1667, 0.8333, 0.0692], ["N", 0.0, 0.0, 0.0692], ["N", 0.1667, 0.3333, 0.0692], ["N", 0.3333, 0.6667, 0.0692], ["N", 0.3333, 0.1667, 0.0692], ["N", 0.5, 0.5, 0.0692], ["N", 0.6667, 0.8333, 0.0692], ["N", 0.5, 0.0, 0.0692], ["N", 0.6667, 0.3333, 0.0692], ["N", 0.8333, 0.6667, 0.0692], ["N", 0.8333, 0.1667, 0.0692], ["Ga", 0.0, 0.5, 0.1111], ["Ga", 0.1667, 0.8333, 0.1111], ["Ga", 0.0, 0.0, 0.1111], ["Ga", 0.1667, 0.3333, 0.1111], ["Ga", 0.3333, 0.6667, 0.1111], ["Ga", 0.3333, 0.1667, 0.1111], ["Ga", 0.5, 0.5, 0.1111], ["Ga", 0.6667, 0.8333, 0.1111], ["Ga", 0.5, 0.0, 0.1111], ["Ga", 0.6667, 0.3333, 0.1111], ["Ga", 0.8333, 0.6667, 0.1111], ["Ga", 0.8333, 0.1667, 0.1111], ["N", 0.1667, 0.6667, 0.1247], ["N", 0.3333, 1.0, 0.1247], ["N", 0.1667, 0.1667, 0.1247], ["N", 0.3333, 0.5, 0.1247], ["N", 0.5, 0.8333, 0.1247], ["N", 0.5, 0.3333, 0.1247], ["N", 0.6667, 0.6667, 0.1247], ["N", 0.8333, 1.0, 0.1247], ["N", 0.6667, 0.1667, 0.1247], ["N", 0.8333, 0.5, 0.1247], ["N", 0.0, 0.8333, 0.1247], ["N", 1.0, 0.3333, 0.1247], ["Ga", 0.1667, 0.6667, 0.1666], ["Ga", 0.3333, 1.0, 0.1666], ["Ga", 0.1667, 0.1667, 0.1666], ["Ga", 0.3333, 0.5, 0.1666], ["Ga", 0.5, 0.8333, 0.1666], ["Ga", 0.5, 0.3333, 0.1666], ["Ga", 0.6667, 0.6667, 0.1666], ["Ga", 0.8333, 1.0, 0.1666], ["Ga", 0.6667, 0.1667, 0.1666], ["Ga", 0.8333, 0.5, 0.1666], ["Ga", 0.0, 0.8333, 0.1666], ["Ga", 1.0, 0.3333, 0.1666], ["N", 0.0, 0.5, 0.1803], ["N", 0.1667, 0.8333, 0.1803], ["N", 0.0, 0.0, 0.1803], ["N", 0.1667, 0.3333, 0.1803], ["N", 0.3333, 0.6667, 0.1803], ["N", 0.3333, 0.1667, 0.1803], ["N", 0.5, 0.5, 0.1803], ["N", 0.6667, 0.8333, 0.1803], ["N", 0.5, 0.0, 0.1803], ["N", 0.6667, 0.3333, 0.1803], ["N", 0.8333, 0.6667, 0.1803], ["N", 0.8333, 0.1667, 0.1803], ["Ga", 0.0, 0.5, 0.2221], ["Ga", 0.1667, 0.8333, 0.2221], ["Ga", 0.0, 0.0, 0.2221], ["Ga", 0.1667, 0.3333, 0.2221], ["Ga", 0.3333, 0.6667, 0.2221], ["Ga", 0.3333, 0.1667, 0.2221], ["Ga", 0.5, 0.5, 0.2221], ["Ga", 0.6667, 0.8333, 0.2221], ["Ga", 0.5, 0.0, 0.2221], ["Ga", 0.6667, 0.3333, 0.2221], ["Ga", 0.8333, 0.6667, 0.2221], ["Ga", 0.8333, 0.1667, 0.2221], ["N", 0.1667, 0.6667, 0.2358], ["N", 0.3333, 1.0, 0.2358], ["N", 0.1667, 0.1667, 0.2358], ["N", 0.3333, 0.5, 0.2358], ["N", 0.5, 0.8333, 0.2358], ["N", 0.5, 0.3333, 0.2358], ["N", 0.6667, 0.6667, 0.2358], ["N", 0.8333, 1.0, 0.2358], ["N", 0.6667, 0.1667, 0.2358], ["N", 0.8333, 0.5, 0.2358], ["N", 0.0, 0.8333, 0.2358], ["N", 1.0, 0.3333, 0.2358], ["H", 0.3333, 1.0, 0.2576], ["H", 0.1667, 0.1667, 0.2576], ["H", 0.3333, 0.5, 0.2576], ["H", 0.5, 0.8333, 0.2576], ["H", 0.6667, 0.6667, 0.2576], ["H", 0.6667, 0.1667, 0.2576], ["H", 0.8333, 0.5, 0.2576], ["H", 0.0, 0.8333, 0.2576], ["H", 1.0, 0.3333, 0.2576], ["O", 0.2412, 0.4005, 0.7699], ["Si", 0.299, 0.8659, 0.6603], ["Si", 0.7315, 0.1279, 0.6745], ["O", 0.0291, 0.4838, 0.6384], ["Si", 0.7418, 0.4036, 0.6949], ["Si", 0.0248, 0.1817, 0.949], ["O", 0.5659, 0.0641, 0.6842], ["N", 0.9527, 0.2218, 0.7304], ["O", 0.8433, 0.2252, 0.8671], ["La", 0.0185, 0.0417, 0.8786], ["Si", 0.3043, 0.2711, 0.9028], ["O", 0.472, 0.1529, 0.7266], ["O", 0.0051, 0.5707, 0.9586], ["O", 0.1331, 0.3077, 0.6368], ["O", 0.3341, 0.1498, 0.9621], ["O", 0.9184, 0.5996, 0.7712], ["O", 0.247, 0.9416, 0.7686], ["O", 0.5341, 0.725, 0.6267], ["O", 0.8001, 0.7331, 0.964], ["Si", 0.6383, 0.5653, 0.8347], ["Si", 0.0802, 0.7187, 0.9384], ["O", 0.7732, 0.8167, 0.9122], ["Si", 0.1801, 0.6169, 0.8148], ["Si", 0.4586, 0.3378, 0.6619], ["O", 0.9472, 0.7159, 0.9211], ["O", 0.4162, 0.9042, 0.6359], ["N", 0.1071, 0.3901, 0.6873], ["O", 0.7009, 0.1181, 0.9138], ["Si", 0.8085, 0.8097, 0.746], ["O", 0.0666, 0.4498, 0.8196], ["Si", 0.6159, 0.1669, 0.8018], ["O", 0.8436, 0.3442, 0.7774], ["O", 0.4435, 0.0593, 0.8094], ["N", 0.5948, 0.4612, 0.8632], ["Si", 0.6271, 0.4363, 0.8968], ["N", 0.4767, 0.3959, 0.7541], ["Si", 0.3071, 0.577, 0.7633], ["O", 0.043, 0.0441, 0.9621], ["O", 0.5958, 0.9905, 0.9675], ["O", 0.6702, 0.5558, 0.9211], ["Si", 0.1123, 0.9203, 0.6556], ["O", 0.4099, 0.2264, 0.6361], ["O", 0.0698, 0.0148, 0.6374], ["Si", 0.3738, 0.7358, 0.7051], ["La", 0.8796, 0.4454, 0.8487], ["O", 0.6715, 0.725, 0.8328], ["O", 0.0031, 0.8435, 0.8596], ["Si", 0.6421, 0.8227, 0.8967], ["O", 0.5524, 0.0349, 0.8649], ["O", 0.6933, 0.7546, 0.7205], ["N", 0.7146, 0.402, 0.7313], ["O", 0.2029, 0.1843, 0.7397], ["O", 0.5238, 0.7089, 0.8773], ["O", 0.6705, 0.0889, 0.7374], ["O", 0.4499, 0.4508, 0.9639], ["Si", 0.5568, 0.2978, 0.7462], ["Si", 0.0677, 0.8316, 0.8301], ["O", 0.1949, 0.7224, 0.9179], ["Si", 0.2974, 0.0422, 0.7948], ["O", 0.3125, 0.6755, 0.8371], ["O", 0.8507, 0.6515, 0.6355], ["O", 0.5512, 0.8573, 0.92], ["O", 0.5285, 0.4838, 0.808], ["La", 0.9779, 0.2609, 0.7841], ["Si", 0.554, 0.5482, 0.7755], ["O", 0.1509, 0.8153, 0.6369], ["N", 0.8153, 0.2981, 0.688], ["O", 0.4353, 0.8805, 0.7251], ["La", 0.2806, 0.6121, 0.8897], ["Si", 0.3191, 0.4559, 0.9485], ["N", 0.1933, 0.0966, 0.9151], ["O", 0.6157, 0.2851, 0.9602], ["O", 0.6603, 0.2741, 0.8285], ["Si", 0.9744, 0.3619, 0.7091], ["O", 0.7576, 0.1171, 0.6407], ["Si", 0.6784, 0.8202, 0.6911], ["N", 0.5005, 0.7246, 0.6842], ["La", 0.9126, 0.3577, 0.9197], ["La", 0.4515, 0.19, 0.8543], ["O", 0.737, 0.9612, 0.8759], ["Si", 0.1774, 0.026, 0.9467], ["Si", 0.4595, 0.6265, 0.654], ["O", 0.2607, 0.2322, 0.869], ["O", 0.8182, 0.964, 0.7527], ["Si", 0.531, 0.0478, 0.7188], ["N", 0.7261, 0.6784, 0.7715], ["O", 0.3494, 0.3223, 0.685], ["O", 0.9913, 0.1754, 0.9158], ["O", 0.7476, 0.3923, 0.896], ["N", 0.4727, 0.2878, 0.9097], ["O", 0.8837, 0.169, 0.9633], ["N", 0.2553, 0.7472, 0.6852], ["Si", 0.7995, 0.7032, 0.9302], ["O", 0.092, 0.6965, 0.8274], ["O", 0.4701, 0.6353, 0.7732], ["Si", 0.8636, 0.4536, 0.7522], ["O", 0.3337, 0.6076, 0.959], ["O", 0.3136, 0.612, 0.729], ["O", 0.7383, 0.7558, 0.6671], ["O", 0.8303, 0.5714, 0.6879], ["O", 0.4556, 0.0488, 0.9313], ["O", 0.9568, 0.83, 0.7384], ["Si", 0.705, 0.0941, 0.8783], ["Si", 0.5734, 0.0017, 0.9339], ["N", 0.7668, 0.0035, 0.6936], ["N", 0.9939, 0.496, 0.7293], ["Si", 0.1314, 0.4378, 0.6537], ["O", 0.9932, 0.8304, 0.6785], ["N", 0.3068, 0.4198, 0.9133], ["O", 0.4933, 0.4947, 0.6442], ["N", 0.2262, 0.6475, 0.7802], ["O", 0.7851, 0.5759, 0.8201], ["O", 0.0426, 0.4815, 0.8848], ["O", 0.9725, 0.8211, 0.8022], ["O", 0.2638, 0.9919, 0.6715], ["O", 0.296, 0.5722, 0.6441], ["La", 0.5511, 0.836, 0.8281], ["O", 0.298, 0.1921, 0.791], ["Si", 0.3029, 0.2897, 0.7631], ["Si", 0.479, 0.2035, 0.94], ["Si", 0.8033, 0.0682, 0.7294], ["O", 0.6899, 0.073, 0.8021], ["O", 0.2093, 0.9841, 0.8254], ["Si", 0.8505, 0.6704, 0.7913], ["Si", 0.8462, 0.6948, 0.6677], ["La", 0.1222, 0.1842, 0.6965], ["O", 0.6036, 0.3553, 0.6743], ["La", 0.1275, 0.7574, 0.7385], ["N", 0.1605, 0.3283, 0.9624], ["N", 0.1485, 0.869, 0.9591], ["O", 0.5822, 0.24, 0.7755]]}, "definitions": "The barrier for holes is the channel's valence edge less the insulator's, and that for electrons is the insulator's conduction edge less the channel's. By our own rule, the glass's valence edge passes over one filled level for every 20 anions, which in oxides usually puts it 0.2 to 0.7 eV under the highest, and with nitrogen can put it further. Its conduction edge passes over up to as many empty levels that are spread over fewer than ten atoms.", "run_times": ["r²SCAN and HSE06 on the channel's crystal (4 atoms): 11 s on 16 vCPUs (Intel Xeon).", "melt, quench and vibrations of the glass with PET-MAD, 6 runs (109 atoms): 843 to 1,256 s each on 4 vCPUs (Intel Xeon).", "r²SCAN relaxation of the glass in the DFT code, 6 runs (109 atoms): 175 to 300 s each on 16 vCPUs (AMD EPYC, Intel Xeon).", "levels of the glass in the DFT code, once with HSE06 and twice with dielectric-dependent PBE0, 6 runs (109 atoms): 195 to 388 s each on 16 vCPUs (AMD EPYC, Intel Xeon).", "melt and quench of the insulator on the channel with PET-MAD, 10 runs (299 atoms): 938 to 2,266 s each on 16 vCPUs (AMD EPYC, Intel Xeon).", "r²SCAN relaxation of the stack in the DFT code, 10 runs (389 atoms): 418 to 1,107 s each on 16 vCPUs (AMD EPYC, Intel Xeon)."]}